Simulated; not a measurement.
{"material": "amorphous Nb₂Sr₂O₇ on Si", "family": "amorphous insulators on silicon, germanium and other cubic channels", "design": {"channel": "Si", "host": "Sr", "guest": "Nb", "share": 0.5, "nitrogen": 0}, "what": "one cell of amorphous Nb₂Sr₂O₇", "formula": "Nb18Sr18O63", "method": "Quenched from the melt with the learned potential PET-MAD, which also gave the vibrations, and relaxed with its cell in r²SCAN (our DFT code). The gap with vibrations is from one snapshot, so its difference from the gap at rest is noisy. A gap is at Γ. It passes over one filled level for every 20 anions, and up to as many empty ones that are spread over fewer than ten atoms. Our DFT code is version 0.2.0, and VASP is version 6.6.1, in our patched build r10. PET-MAD gives forces in two ways, as the gradient of its energy and by a quicker direct prediction, which needn't agree with it. This cell was quenched with the gradient, and the glasses in the method's own check against measurements with the direct forces. The optical permittivity is from r²SCAN in VASP.", "check_against_measurements": {"summary": "This method failed its check, against internal photoemission from one group on 12 channels and photoemission from seven groups on silicon. Between channels, a change in the insulator's conduction edge over the channel's valence edge was 0.68 eV off (root mean square), where 0.5 was allowed and predicting no change gives 0.70. A change of insulator was 0.69 eV off for electrons, against 0.64, and 0.87 for holes, against 0.92. Without silica, both were about twice as far off as predicting no change. Against internal photoemission, the conduction edges of insulators other than silica lay 0.5 eV too low on silicon, on average, and 0.5 eV too high on germanium. Barriers for holes were 0.7 eV too high on average, and Al₂O₃'s and HfO₂'s on silicon 0.9 to 2.3 eV too high. Nine of the alloy channels weren't compared, SiGe among them. The channel's gap, which the barrier for electrons subtracts, is unchecked, as are the density, the permittivity and the bonds.", "properties": {}}, "caveats": ["By our own rule, a cell is partly crystallised if its cations' strongest Bragg peak is over half a perfect crystal's. Glassy ones have 0.15 to 0.4 of it, and some lie between.", "The hybrid's gaps of these glasses can miss those of real films by about 2 eV either way. Silica's is 9.9 eV against a measured 8.9 (Afanas'ev and Stesmans, 2000)."], "quench_ps": 13.8, "partly_crystallised": false, "density_g_cm3": 3.961, "optical_permittivity_zz": 3.137, "gap_ev": {"r2scan": 4.378, "hse06": 5.45, "dielectric_dependent_pbe0": 6.863, "dielectric_dependent_pbe0_with_vibrations": 6.79}, "cations": {"Nb": {"anions_around": 4.889, "median_bond_angstrom": 1.891}, "Sr": {"anions_around": 6.222, "median_bond_angstrom": 2.528}}, "largest_force_left_ev_angstrom": 0.048, "structure_from_learned_potential": {"lattice_angstrom": [[12.176, 0.0, 0.0], [0.0, 12.176, 0.0], [0.0, 0.0, 12.176]], "sites_fractional": [["O", 0.4016, 0.2579, 0.4827], ["Nb", 0.2245, 0.4132, 0.2726], ["Nb", 0.8602, 0.0704, 0.8867], ["Nb", 0.7518, 0.8467, 0.3715], ["O", 0.5784, 0.9236, 0.8197], ["O", 0.343, 0.9639, 0.8596], ["O", 0.1088, 0.0785, 0.7091], ["Nb", 0.9321, 0.6351, 0.2792], ["Nb", 0.2849, 0.6269, 0.4973], ["Sr", 0.1356, 0.9069, 0.8074], ["O", 0.3583, 0.815, 0.1264], ["O", 0.1473, 0.5227, 0.1999], ["Nb", 0.0854, 0.2107, 0.7689], ["Sr", 0.206, 0.2076, 0.5252], ["O", 0.7524, 0.261, 0.1861], ["O", 0.2664, 0.4236, 0.934], ["O", 0.7602, 0.9579, 0.9832], ["O", 0.374, 0.5643, 0.5987], ["Sr", 0.5789, 0.4027, 0.8912], ["O", 0.498, 0.6912, 0.7545], ["Sr", 0.6272, 0.1057, 0.2109], ["Nb", 0.9571, 0.6466, 0.8492], ["O", 0.4103, 0.4101, 0.7724], ["O", 0.9951, 0.8586, 0.3789], ["O", 0.4357, 0.886, 0.6372], ["Sr", 0.7398, 0.3833, 0.3443], ["O", 0.2755, 0.229, 0.7254], ["Sr", 0.0986, 0.418, 0.0282], ["O", 0.9021, 0.5369, 0.7428], ["Nb", 0.3229, 0.307, 0.8535], ["O", 0.552, 0.5699, 0.9997], ["O", 0.8263, 0.4347, 0.528], ["Sr", 0.4396, 0.8568, 0.2948], ["O", 0.9379, 0.1972, 0.8256], ["O", 0.8599, 0.6875, 0.9542], ["O", 0.3361, 0.0551, 0.548], ["O", 0.7374, 0.6468, 0.5984], ["Nb", 0.5067, 0.1501, 0.457], ["O", 0.5395, 0.5195, 0.4307], ["O", 0.7571, 0.1762, 0.9609], ["O", 0.8069, 0.8755, 0.5086], ["O", 0.4576, 0.8119, 0.9473], ["Sr", 0.9895, 0.7744, 0.5576], ["O", 0.0822, 0.5974, 0.9196], ["O", 0.5693, 0.1085, 0.5922], ["O", 0.0814, 0.088, 0.4213], ["Nb", 0.3012, 0.9102, 0.5325], ["O", 0.7977, 0.7192, 0.2854], ["O", 0.9951, 0.7645, 0.7646], ["Nb", 0.6148, 0.9034, 0.9748], ["O", 0.3378, 0.6303, 0.9976], ["O", 0.6081, 0.8179, 0.4065], ["Sr", 0.1219, 0.1349, 0.0792], ["O", 0.0599, 0.9916, 0.1999], ["O", 0.2498, 0.9167, 0.3774], ["O", 0.1855, 0.3027, 0.1801], ["O", 0.4915, 0.0411, 0.35], ["O", 0.1497, 0.6227, 0.5624], ["O", 0.3872, 0.4038, 0.248], ["Nb", 0.0966, 0.9641, 0.3436], ["O", 0.6255, 0.774, 0.0618], ["O", 0.0779, 0.3136, 0.6576], ["O", 0.9784, 0.6182, 0.4206], ["O", 0.4457, 0.2349, 0.9032], ["O", 0.4724, 0.6536, 0.2129], ["Sr", 0.9082, 0.8884, 0.1122], ["Sr", 0.4836, 0.3999, 0.5905], ["Sr", 0.4295, 0.0912, 0.7393], ["Sr", 0.5463, 0.6895, 0.5575], ["O", 0.1727, 0.88, 0.5967], ["Nb", 0.4878, 0.5148, 0.2868], ["Sr", 0.1833, 0.7007, 0.0982], ["O", 0.8727, 0.5075, 0.2262], ["Nb", 0.4657, 0.6831, 0.0504], ["O", 0.3631, 0.7624, 0.4739], ["Nb", 0.3263, 0.9293, 0.0168], ["O", 0.3055, 0.5578, 0.3646], ["Nb", 0.7761, 0.5123, 0.6474], ["O", 0.3038, 0.0539, 0.0903], ["O", 0.6164, 0.2288, 0.3873], ["Nb", 0.8135, 0.2896, 0.0513], ["O", 0.7616, 0.4191, 0.9909], ["O", 0.1848, 0.877, 0.9989], ["O", 0.8267, 0.0027, 0.7611], ["O", 0.9799, 0.009, 0.9557], ["O", 0.9621, 0.2775, 0.0621], ["O", 0.614, 0.473, 0.221], ["Sr", 0.0322, 0.4579, 0.5318], ["O", 0.5353, 0.9945, 0.0612], ["O", 0.2851, 0.7672, 0.7764], ["O", 0.6529, 0.4439, 0.7035], ["Sr", 0.6811, 0.9538, 0.6453], ["Sr", 0.731, 0.5947, 0.0884], ["Nb", 0.4258, 0.8184, 0.7833], ["O", 0.0011, 0.7178, 0.172], ["O", 0.7578, 0.9578, 0.2692], ["O", 0.1605, 0.2392, 0.9053], ["O", 0.1641, 0.3761, 0.4077], ["Sr", 0.2967, 0.5739, 0.8064]]}, "structure_after_r2scan": {"lattice_angstrom": [[11.757, -0.175, 0.005], [-0.175, 12.782, -0.13], [0.005, -0.13, 11.882]], "sites_fractional": [["O", 0.3931, 0.2575, 0.4846], ["Nb", 0.2148, 0.4212, 0.2851], ["Nb", 0.8583, 0.0656, 0.8887], ["Nb", 0.769, 0.8303, 0.3515], ["O", 0.569, 0.9704, 0.8421], ["O", 0.3188, 0.9435, 0.8464], ["O", 0.0964, 0.0883, 0.7058], ["Nb", 0.9649, 0.6165, 0.2764], ["Nb", 0.3058, 0.642, 0.5185], ["Sr", 0.1101, 0.9188, 0.7943], ["O", 0.353, 0.8078, 0.1173], ["O", 0.1235, 0.5279, 0.224], ["Nb", 0.0764, 0.2132, 0.775], ["Sr", 0.1937, 0.2035, 0.5275], ["O", 0.7361, 0.2619, 0.1886], ["O", 0.2513, 0.4341, 0.9444], ["O", 0.7707, 0.954, 0.9847], ["O", 0.4202, 0.5874, 0.5969], ["Sr", 0.573, 0.4125, 0.8937], ["O", 0.5737, 0.7836, 0.7129], ["Sr", 0.6535, 0.0943, 0.2411], ["Nb", 0.9609, 0.6417, 0.8532], ["O", 0.3925, 0.4168, 0.7683], ["O", 0.9651, 0.8613, 0.3865], ["O", 0.4255, 0.9271, 0.642], ["Sr", 0.7297, 0.3865, 0.3436], ["O", 0.2656, 0.2299, 0.7372], ["Sr", 0.0728, 0.4132, 0.0348], ["O", 0.9065, 0.5245, 0.7568], ["Nb", 0.3096, 0.3211, 0.8616], ["O", 0.5659, 0.5827, 0.9837], ["O", 0.8322, 0.4225, 0.531], ["Sr", 0.4443, 0.8684, 0.2839], ["O", 0.9234, 0.1976, 0.8315], ["O", 0.8681, 0.6869, 0.9645], ["O", 0.3235, 0.0614, 0.5303], ["O", 0.7725, 0.6314, 0.5951], ["Nb", 0.4991, 0.1512, 0.4741], ["O", 0.5586, 0.5168, 0.4181], ["O", 0.7435, 0.1603, 0.9648], ["O", 0.7678, 0.8468, 0.51], ["O", 0.4615, 0.822, 0.936], ["Sr", 0.956, 0.7627, 0.5593], ["O", 0.0863, 0.5921, 0.9236], ["O", 0.5577, 0.1241, 0.6156], ["O", 0.0716, 0.0814, 0.4156], ["Nb", 0.2958, 0.9195, 0.5287], ["O", 0.8228, 0.6998, 0.2841], ["O", 0.9984, 0.752, 0.7639], ["Nb", 0.6128, 0.9164, 0.985], ["O", 0.3495, 0.6461, 0.9647], ["O", 0.617, 0.7891, 0.3488], ["Sr", 0.1173, 0.1404, 0.0933], ["O", 0.057, 0.9833, 0.1974], ["O", 0.2385, 0.914, 0.3697], ["O", 0.1697, 0.3178, 0.1876], ["O", 0.5043, 0.034, 0.3736], ["O", 0.178, 0.6019, 0.5994], ["O", 0.3765, 0.4135, 0.2482], ["Nb", 0.0813, 0.957, 0.3455], ["O", 0.6258, 0.7802, 0.0553], ["O", 0.0696, 0.3146, 0.6679], ["O", 0.9995, 0.6152, 0.4276], ["O", 0.435, 0.2589, 0.9182], ["O", 0.4637, 0.6459, 0.1962], ["Sr", 0.9355, 0.8669, 0.0832], ["Sr", 0.4759, 0.4076, 0.5813], ["Sr", 0.4203, 0.0991, 0.7698], ["Sr", 0.5936, 0.6977, 0.5308], ["O", 0.1613, 0.8835, 0.5926], ["Nb", 0.4869, 0.52, 0.2784], ["Sr", 0.1968, 0.6745, 0.0954], ["O", 0.8829, 0.5011, 0.2197], ["Nb", 0.4794, 0.6903, 0.0367], ["O", 0.3673, 0.7796, 0.4782], ["Nb", 0.3013, 0.904, 0.0049], ["O", 0.3116, 0.5649, 0.3837], ["Nb", 0.7829, 0.5014, 0.6501], ["O", 0.2827, 0.0281, 0.0725], ["O", 0.6172, 0.2271, 0.4064], ["Nb", 0.7994, 0.2781, 0.049], ["O", 0.763, 0.4065, 0.9895], ["O", 0.1578, 0.8423, 0.9871], ["O", 0.8357, 0.996, 0.7581], ["O", 0.9928, 0.0195, 0.9491], ["O", 0.951, 0.263, 0.0711], ["O", 0.6074, 0.4719, 0.2013], ["Sr", 0.0427, 0.4619, 0.5476], ["O", 0.5465, 0.9885, 0.0976], ["O", 0.3268, 0.7427, 0.727], ["O", 0.6455, 0.4498, 0.702], ["Sr", 0.6658, 0.9609, 0.6503], ["Sr", 0.7404, 0.5918, 0.0961], ["Nb", 0.4391, 0.8344, 0.767], ["O", 0.0237, 0.7165, 0.18], ["O", 0.778, 0.9429, 0.2595], ["O", 0.1494, 0.2491, 0.9184], ["O", 0.1648, 0.3736, 0.4207], ["Sr", 0.2721, 0.5713, 0.7967]]}, "run_times": ["r²SCAN and HSE06 on the channel's crystal in our DFT code (8 atoms): 26 s on 16 vCPUs (Intel Xeon).", "melt and quench of the insulator on the channel with PET-MAD, 10 runs (214 atoms): 796 to 1,332 s each on 16 vCPUs (AMD EPYC, Intel Xeon).", "r²SCAN relaxation of the stack in our DFT code, 10 runs (214 atoms): 146 to 898 s each on 16 vCPUs (AMD EPYC, Intel Xeon).", "melt, quench and vibrations of the glass with PET-MAD, on its energy's gradient, 6 runs (99 atoms): 1,878 to 2,005 s each on 4 vCPUs (Intel Xeon).", "r²SCAN relaxation of the glass in our DFT code, 6 runs (99 atoms): 214 to 676 s each on 16 vCPUs (AMD EPYC).", "levels of the glass in our DFT code, once with HSE06 and twice with dielectric-dependent PBE0, 6 runs (99 atoms): 211 to 441 s each on 16 vCPUs (AMD EPYC, Intel Xeon)."]}